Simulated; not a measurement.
{"formula": "Sr2LaF7", "space_group": "P3m1", "property": "orbital make-up of the electronic states", "method": {"name": "r²SCAN, with Löwdin's projections of the states", "program": "our DFT code", "known_error": "In our tests on 61 crystals, our DFT code and VASP agreed within 0.05 eV on a centre and 1 point on a share nine times in ten, but another choice of orbitals often changes a share by 10 to 60% of itself, and typically moves a centre by 0.1 eV, or by 0.3 for an early metal's d and 0.7 for a metal's p."}, "notes": ["Our DFT code projects the states on free atoms' orbitals, made orthogonal by Löwdin's method, and our own script averages over energy, so counts and shares are approximate.", "A shell's centre is the mean energy of the middle 80% of its filled states, over all its element's atoms, and its marks are the means around their 10% and 90% points. Its count includes its share of the bonds, so a formally empty shell has one too.", "What a shell has below the lowest energy that is counted, as in the 2s bands of N, O and F, is left out, so its count can be short.", "Energies are from the valence-band top, and states are counted down to −12 eV. A shell may have gaps between its marks, so its centre is a mean and needn't be a level. Weight in a distant band can pull a mark far out, and the centre too.", "The shares of the highest filled and the lowest empty state are means over any states that are degenerate with them. Those within 0.3 eV can differ, since a flatter band nearby can outweigh that state.", "The rest of the states lies in shells that aren't named, such as most elements' outer s, or in no orbital, as between the atoms. Most metals' empty p shells aren't projected on, so their neighbours' counts and shares take in part of that weight.", "The empty d shell of Sr is projected on for the shares, and not for the counts.", "The d shells of Sr and La are wide enough to take in part of the neighbours' states, so their weight in the filled states can be too high.", "The f shell of La is empty in the free atom, so its count is mixed in from other states, and its weight in the filled states depends much on the projection.", "r²SCAN puts the empty f levels of La too low, so their share of the lowest empty states can be too high.", "The remaining notes are on the crystal's structure and ground state.", "The gap of a halide in r²SCAN is typically 25 to 35% too narrow, by our tests."], "values": {"filled_shells": {"La 5d": {"electrons_per_atom": 0.9, "centre_eV": -2.78, "lower_mark_eV": -3.7, "upper_mark_eV": -1.1}, "La 4f": {"electrons_per_atom": 0.2, "centre_eV": -2.0, "lower_mark_eV": -3.4, "upper_mark_eV": -0.5}, "F 2p": {"electrons_per_atom": 5.7, "centre_eV": -1.59, "lower_mark_eV": -2.9, "upper_mark_eV": -0.5}}, "shares_within_0.3_eV_of_the_valence_band_top_percent": {"F 2p": 97, "Sr 4d": 1, "La 5d": 1, "the rest": 1}, "shares_within_0.3_eV_of_the_conduction_band_bottom_percent": {"La 4f": 98, "F 2p": 1, "La 5d": 1}, "shares_of_the_highest_filled_state_percent": {"F 2p": 98, "the rest": 2}, "shares_of_the_lowest_empty_state_percent": {"La 4f": 99, "F 2p": 1}}, "structure": {"cell": {"a": 4.104, "c": 10.17}, "sites": [["Sr", "1a", 0, 0, 0], ["Sr", "1b", "1/3", "2/3", 0.3318], ["La", "1c", "2/3", "1/3", 0.6493], ["F", "1a", 0, 0, 0.2393], ["F", "1a", 0, 0, 0.5213], ["F", "1a", 0, 0, 0.7627], ["F", "1b", "1/3", "2/3", 0.0791], ["F", "1b", "1/3", "2/3", 0.6272], ["F", "1c", "2/3", "1/3", 0.4062], ["F", "1c", "2/3", "1/3", 0.901]], "relaxed_in": "r²SCAN", "starting_structure": "a calculated one from the Alexandria database"}, "ground_state": {"method": "r²SCAN", "program": "our DFT code", "energy_above_hull_meV_per_atom": 46, "magnetic_order": "none"}, "run_times": {"this_property": ["Our DFT code, r²SCAN single point with density of states, 2 runs (10 atoms, 147 k-points, 1,536-point k-mesh for the density of states): 15 to 16 s each on 16 vCPUs (AMD EPYC).", "Of these, the runs added for the analysis of the shells (methods run: r²SCAN) used 4.0 vCPU-minutes.", "Of these, the runs added for the analysis of the band edges (methods run: r²SCAN) used 4.3 vCPU-minutes.", "A calculation may also rest on runs that weren't added for it."]}}